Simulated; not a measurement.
{"formula": "Sr2CuF6", "space_group": "I4/mmm", "property": "refractive index and optical absorption", "method": {"name": "r²SCAN by independent particles, moved to HSE06's gap, without excitons, local fields, phonons or spin–orbit coupling", "program": "dft", "known_error": "We have no test on magnets, and in our tests on 54 other crystals with direct gaps over 1.2 eV, it missed the refractive index measured below the gap by 3% on average."}, "notes": ["The onsets share the error of HSE06's gap. In our tests on 44 magnetic insulators of 3d metals, HSE06 missed the measured gap, mostly an edge of absorption, by 0.7 eV on average, and was usually too wide.", "The remaining notes are on the crystal's structure and ground state.", "r²SCAN can choose the wrong magnetic order, or give one to a crystal that really has none."], "caution": "Some of these results are doubtful; see the notes after them.", "structure": {"cell": {"a": 4.068, "c": 14.554}, "sites": [["Sr", "4e", 0, 0, 0.3452], ["Cu", "2a", 0, 0, 0], ["F", "4c", 0, 0.5, 0], ["F", "4d", 0, 0.5, 0.25], ["F", "4e", 0, 0, 0.1271]], "relaxed_in": "r²SCAN", "starting_structure": "a calculated one from the Open Quantum Materials Database"}, "values": {"refractive_index_at_long_wavelengths": 1.54, "electronic_permittivity": 2.37, "refractive_index_at_589_nm": 1.56, "refractive_index_at_589_nm_by_polarisation": {"across c": 1.58, "along c": 1.52}, "birefringence_at_long_wavelengths": 0.063, "birefringence_at_589_nm": 0.086, "abbe_number": 36, "onset_of_direct_absorption_at_1_per_μm_eV": 4.24, "onset_above_band_gap_eV": 0.58, "onset_of_direct_absorption_at_10_per_μm_eV": 4.29, "direct_absorption_at_589_nm_per_μm": 0, "efficiency_of_an_ideal_solar_cell_0.5_μm_thick_by_direct_absorption_percent": 0.0}, "ground_state": {"method": "r²SCAN", "program": "dft", "energy_above_hull_meV_per_atom": 79, "magnetic_order": "antiferromagnetic", "kind_of_order_is_decided_in_this_method": false}, "notes_on_the_results": {"notes": ["Every transition is moved up by 3.16 eV, which makes the least direct gap 4.24 eV, as in HSE06. The band gap in HSE06 is 3.66 eV, and without phonons nothing is absorbed between the two.", "The transition across r²SCAN's least direct gap is forbidden or nearly so: its Kane energy 2|p|²/m is under 0.01 eV. No transition at that point up to 3.0 eV higher has a mean Kane energy of 1 eV. But absorption is strong just above that gap, so the transition across the least direct gap doesn't describe the edge.", "Some polarisation reaches 1 per μm at 4.24 eV, and each has done so by 7.48 eV. But they don't all reach it at once until 7.86 eV. By axis, it is first reached at 4.24 eV across c and 7.47 eV along c.", "Up to 11 eV, the mean ε₂, smoothed by 0.1 eV, has peaks of 1.6 at 4.5 eV, 0.88 at 5.5 eV, 0.59 at 8.3 eV and 0.57 at 9.7 eV.", "The shift exceeds the gap that it corrects, so the strength of the absorption near the edge is uncertain. Where that absorption is strong, the index is uncertain too, even at long wavelengths. In a magnet one shift for all transitions is crude, and those within an ion's own shell, which colour many such crystals, are missing.", "The order of its spins splits polarisations that the given structure makes alike, so the spread of the onsets is unsure, and the birefringence may owe something to that order.", "The remaining notes are on the crystal's structure and ground state.", "Another structure of this formula, a measured one (COD 1534087) in space group Cmce, lies 77 meV per atom below the crystal.", "Without a U, the gap in r²SCAN of a compound with moments on an open d shell can be several times too narrow."]}, "run_times": {"this_property": ["HSE06 single point with band energies (18 atoms, 36 k-points, bands at 5 k-points, spin-polarised): 30 s on 16 vCPUs (AMD EPYC).", "r²SCAN single point with independent-particle optics (18 atoms, 400 k-points, 200-point k-mesh for the optics, 154 bands, k·p interpolation between the k-points, spin-polarised): 48 s on 16 vCPUs (AMD EPYC).", "r²SCAN single point with independent-particle optics (18 atoms, 400 k-points, 1 k-point for the optics, 44 empty bands, spin-polarised): 71 s on 16 vCPUs (Intel Xeon).", "Together these used 40 vCPU-minutes."]}}